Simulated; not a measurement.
{"formula": "Y5TeS4", "space_group": "C2/m", "property": "orbital make-up of the electronic states", "method": {"name": "r²SCAN, with Löwdin's projections of the states", "program": "our DFT code", "known_error": "In our tests on 61 crystals, our DFT code and VASP agreed within 0.05 eV on a centre and 1 point on a share nine times in ten, but another choice of orbitals often changes a share by 10 to 60% of itself, and typically moves a centre by 0.1 eV, or by 0.3 for an early metal's d and 0.7 for a metal's p."}, "notes": ["Our DFT code projects the states on free atoms' orbitals, made orthogonal by Löwdin's method, and our own script averages over energy, so counts and shares are approximate.", "A shell's centre is the mean energy of the middle 80% of its filled states, over all its element's atoms, and its marks are the means around their 10% and 90% points. Its count includes its share of the bonds, so a formally empty shell has one too.", "Energies are from the Fermi level, and states are counted down to −17 eV. A shell may have gaps between its marks, so its centre is a mean and needn't be a level. Weight in a distant band can pull a mark far out, and the centre too.", "Densities of states are of both spins, and are converged to about 5%, except beside narrow peaks and in dips. Those at the Fermi level are averaged over about 0.1 eV, so beside a steep edge they take in its tail.", "The rest of the states lies in shells that aren't named, such as most elements' outer s, or in no orbital, as between the atoms. Most metals' empty p shells aren't projected on, so their neighbours' counts and shares take in part of that weight.", "The d shell of Y is wide enough to take in part of the neighbours' states, so its weight in the filled states and at the Fermi level can be too high.", "These states are calculated without spin–orbit coupling, which would split Te 5p."], "values": {"filled_shells": {"Y 4d": {"electrons_per_atom": 2.2, "centre_eV": null, "lower_mark_eV": null, "upper_mark_eV": -0.3}, "Te 5s": {"electrons_per_atom": 1.6, "centre_eV": -12.94, "lower_mark_eV": -13.1, "upper_mark_eV": -12.4}, "Te 5p": {"electrons_per_atom": 4.5, "centre_eV": -4.47, "lower_mark_eV": -6.2, "upper_mark_eV": -3.4}, "S 3p": {"electrons_per_atom": 4.6, "centre_eV": -5.57, "lower_mark_eV": -6.6, "upper_mark_eV": -4.6}}, "states_at_the_fermi_level_per_eV_per_atom": 0.46, "mean_states_per_eV_per_atom_in_ranges_from_the_fermi_level": {"−1.5 to 0 eV": 0.29, "−0.3 to 0 eV": 0.42, "0 to 0.3 eV": 0.54, "0 to 1.5 eV": 0.62}, "shares_at_the_fermi_level_percent": {"Y 4d": 83, "S 3p": 6, "Te 5p": 2, "the rest": 9}, "states_at_the_fermi_level_per_eV_per_atom_of_its_element": {"Y 4d": 0.75, "Te 5s": 0.009, "Te 5p": 0.086, "S 3p": 0.073}}, "structure": {"cell": {"a": 13.3, "b": 3.984, "c": 9.844, "beta": 119.65}, "sites": [["Y", "2a", 0, 0, 0], ["Y", "4i", 0.2123, 0, 0.8191], ["Y", "4i", 0.3852, 0, 0.6138], ["Te", "2c", 0, 0, 0.5], ["S", "4i", 0.2051, 0, 0.2924], ["S", "4i", 0.4064, 0, 0.1063]], "relaxed_in": "r²SCAN", "starting_structure": "a calculated one from the Alexandria database"}, "ground_state": {"method": "r²SCAN", "program": "our DFT code", "energy_above_hull_meV_per_atom": 59, "magnetic_order": "none"}, "notes_on_the_results": {"notes": ["Part of Y 4d lies far down, among the s bands, which pull its lower mark down to −11.0 eV, and can pull its centre too, which comes out at −3.90 eV, so neither is given as a value.", "Within 1.5 eV of the Fermi level the density of states, per eV and atom and averaged over about 0.1 eV, is highest (0.86) at the upper end of that range. Within 1.5 eV of the Fermi level it is lowest (0.15) at the lower end of that range."]}, "run_times": {"this_property": ["Our DFT code, r²SCAN single point with density of states (10 atoms, 10×10×10 k-mesh, 18×18×18 k-mesh for the density of states): 2.0 min on 16 vCPUs (AMD EPYC)."]}}